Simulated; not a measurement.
{"formula": "SrSF", "space_group": "Cmce", "property": "point defect", "of": {"defect": "Cl on F's site"}, "method": {"name": "r²SCAN supercell at one k-point, searched from several starting structures in PBEsol, corrected for its size, and set against HSE06's band edges", "program": "VASP 6.6.1, with our DFT code for the band edges and the permittivity, and pydefect 0.10.1 for the correction"}, "notes": ["Charges from +2 to −2 were calculated, in a supercell of 72 atoms whose images lie 12.1 Å apart. There, at one mean-value k-point, away from Γ, VASP relaxed 16 defect structures with PBEsol, and then, with r²SCAN, the best at each charge that the defect held. A relaxation stops, often at its first step in the second functional, once it is predicted to gain under 4 meV more in the first or 8 meV in the second, and that gain is counted. One that runs out of steps may have up to 50 meV left. The size correction (after Kumagai and Oba) uses a static permittivity of 8.3 to 8.6 by axis.", "An electron that might trap itself beside it wasn't sought. Only the nearest neighbours are listed, so longer bonds may be left out.", "The remaining notes are on the crystal's structure and ground state.", "The gap in r²SCAN is typically 20 to 30% too narrow, by our tests."], "caution": "Some of these results are doubtful; see the notes after them.", "values": {"stable_charges": null, "transition_levels": null, "formation_energy_with_fermi_level_at_valence_band_top_eV": null, "formation_energy_with_fermi_level_in_mid_gap_eV": null}, "structure": {"cell": {"a": 13.201, "b": 6.047, "c": 6.042}, "sites": [["Sr", "8d", 0.1489, 0, 0], ["S", "8f", 0, 0.1234, 0.3766], ["F", "8e", 0.25, 0.2573, 0.25]], "relaxed_in": "r²SCAN", "starting_structure": "a calculated one from the Alexandria database"}, "ground_state": {"method": "r²SCAN", "program": "our DFT code", "energy_above_hull_meV_per_atom": 13, "magnetic_order": "none"}, "notes_on_the_results": {"notes": ["The band edges are HSE06's, by our DFT code, 2.7 eV apart. Aligned by the mean electrostatic potential, HSE06's valence-band top lies 0.39 eV below r²SCAN's, and its conduction-band bottom 0.31 eV above r²SCAN's, whose gap is 2.02 eV with the supercell's settings. Unless it is said below, a deep level stays put while those edges move, so its depth changes by that edge's shift.", "The defect's levels aren't settled, since the search for a trapped hole found only one that has at most a quarter of its orbital on any one atom, and whose depth this method can't give.", "What follows is what came out all the same, and none of it is settled. As the Fermi level rises through the gap, the defect's charge goes from 0 to −2. (0/−2) lies 1.96 eV above the valence-band top and 0.76 eV below the conduction-band bottom. It takes more than one electron at once, but there the charge −1 lies 0.00 eV higher, so near that a negative U isn't shown.", "At a charge of 0, it has 4 Sr at 2.73 to 2.77 Å and 4 F at 3.08 to 3.11 Å, where F had 4 Sr at 2.49 to 2.55 Å and 4 F at 3.02 Å. At a charge of −2, it has 4 Sr at 2.74 to 2.82 Å and 4 F at 3.08 to 3.12 Å, where F had 4 Sr at 2.49 to 2.55 Å and 4 F at 3.02 Å.", "Formation energy, not settled: 1.04 eV with the Fermi level in mid-gap (1.04 eV at the valence-band top and −0.48 eV at the conduction-band bottom), under the conditions of growth that favour the defect most, with chemical potentials, counted from the elements at 0 K, of −2.00 eV for Cl and −3.90 eV for F, in equilibrium with solid SrF₂ from the Materials Project and solid SrClF from the Materials Project. Where the energy is below zero, the defect would form until it had moved the Fermi level. These energies put the crystal 13 meV per atom above its competing phases of other formulas, which is within the functional's error, so it is taken as level with them, which narrows the chemical potentials' range or fixes them.", "At a charge of −2 the defect can capture a hole from the valence-band top, which frees 1.96 eV. Its luminescence isn't settled, since its levels aren't, so these numbers are only for information. The atoms then move, by 3.0 amu^½ Å in mass-weighted distance, and give 0.81 eV to phonons, so the emission peaks at 1.16 eV. Of that relaxation, 0.17 eV is the correction for the cell's size, mostly for the ions' polarisation beyond it. The motion and its forces are only those within the cell. By the forces that set off that motion, the phonons' mean energy is 26 meV, and so the Huang–Rhys factor is 31. That makes the band 0.34 eV wide at half its height in the cold, and 0.50 eV at 300 K. The two states' parabolas cross 0.41 eV up, which is the classical barrier to capture without light. Any error in HSE06's gap passes into these energies. This capture is at the level (−1/−2), 1.96 eV above the valence-band top and 0.76 eV below the conduction-band bottom. That isn't among the levels above, since the state at a charge of −1 misses being stable by 0.00 eV where it comes nearest. In that state, with one unpaired electron and 89% of the atoms' spin on two S, it has 4 Sr at 2.75 to 2.80 Å and 4 F at 3.08 to 3.11 Å, where F had 4 Sr at 2.49 to 2.55 Å and 4 F at 3.02 Å.", "These further numbers aren't settled. At a charge of +1 the search for a trapped hole found one that is bound by 0.08 eV, but only 12% of it lies on its leading atom. The distortion that traps the hole costs 0.34 eV, so that its light would peak at 2.30 eV."], "on_the_method": {"known_error": "This sort of defect wasn't checked systematically, but donors' levels deeper than 0.1 eV were 0.4 eV from measured ones on average, and anion vacancies' 0.6 eV; formation energies were 0.5 eV off for Schottky and Frenkel pairs, nearly all in halides, and a like calculation of neutral oxygen vacancies was 0.8 eV off."}}, "run_times": {"this_property": ["Our DFT code, r²SCAN single point (12 atoms, 36 k-points): 10 s on 4 vCPUs (Intel Xeon Platinum 8259CL).", "Our DFT code, HSE06 single point with band energies (12 atoms, 36 k-points, bands at 3 k-points): 50 s on 16 vCPUs (AMD EPYC).", "Our DFT code, r²SCAN single point with band energies (12 atoms, 90 k-points, bands at 4 k-points): 10 s on 4 vCPUs (AMD EPYC).", "Our DFT code, r²SCAN DFPT Γ-point phonons, permittivity and Born charges with their ground state (12 atoms, 64 k-points, further k-points of its own for the field's response): 41 s on 16 vCPUs (AMD EPYC).", "pydefect, finite-size charge corrections, 24 runs: 2 to 4 s each on 4 vCPUs (AMD EPYC), summing to 63 s.", "Its runs, timed or not, include those on the perfect crystal, and any on an element, but not those behind its hull of competing phases."]}}